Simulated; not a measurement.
{"formula": "Hf2BiAs", "space_group": "R3m", "property": "plasma frequency and Fermi velocity", "method": {"name": "r²SCAN", "program": "The DFT code and BoltzTraP2 26.3.1", "known_error": "In our tests on 28 metals, its plasma frequencies missed the measured ones by 13% in the median and were mostly too high, most of all in the magnets Fe and FeSn, at 1.7 and 2.6 times the measured."}, "notes": ["BoltzTraP2 interpolated the bands from 1794 irreducible k-points. The sums over the Fermi surface are at 300 K, without spin–orbit coupling. The plasma frequency is Drude's, unscreened. All electrons are taken to have one mean free path λ, which isn't calculated. Correlations that make electrons heavier are left out."], "caution": "Some of these results are doubtful; see the notes after them.", "structure": {"cell": {"a": 3.885, "c": 20.594}, "sites": [["Hf", "3a", 0, 0, 0], ["Hf", "3a", 0, 0, 0.1946], ["Bi", "3a", 0, 0, 0.4298], ["As", "3a", 0, 0, 0.5991]], "relaxed_in": "r²SCAN", "starting_structure": "a calculated one from the Alexandria database"}, "values": {"plasma_frequency_eV": 1.15, "rms_fermi_velocity_1e5_m_per_s": 4.06, "resistivity_times_mean_free_path_1e-16_ohm_m2": 161, "lowest_plasma_frequency_eV": 0.8, "highest_plasma_frequency_eV": 1.29, "resistivity_times_mean_free_path_along_best_axis_1e-16_ohm_m2": 132, "resistivity_times_mean_free_path_along_worst_axis_1e-16_ohm_m2": 287}, "ground_state": {"method": "r²SCAN", "program": "dft", "energy_above_hull_meV_per_atom": 51, "magnetic_order": "none"}, "notes_on_the_results": {"notes": ["The plasma frequency is 1.29 eV in the ab plane and 0.80 along c, with a root mean square of 1.15. On their own k-mesh, these sums have 0.069 states per eV and atom at the Fermi level.", "The resistivity times λ is 132 × 10⁻¹⁶ Ω m² in the ab plane and 287 along c, with a harmonic mean of 161.", "In this method it has few carriers, whose number rests on a slight overlap of the bands, so these figures are only rough.", "The remaining notes are on the crystal's structure and ground state.", "The crystal lies 51 meV per atom above another structure of this formula, one from OQMD in space group P6_3/mmc."]}, "run_times": {"this_property": ["r²SCAN single point with band energies, 5 runs (4 atoms, 500 k-points): from 18 s (bands at 98 k-points) to 29 s (bands at 320 k-points) on 4 vCPUs (Intel Xeon), summing to 2.0 min.", "r²SCAN single point with band energies, 2 runs (4 atoms, 500 k-points): 7 s (bands at 663 k-points) and 19 s (bands at 1,794 k-points) on 16 vCPUs (AMD EPYC).", "BoltzTraP2, band interpolation and Boltzmann transport, 4 runs (4 atoms, 3 bands): from 3 s (98 irreducible k-points) to 23 s (1,794 irreducible k-points) on 4 vCPUs (AMD EPYC), summing to 34 s.", "Together these used 17 vCPU-minutes."]}}